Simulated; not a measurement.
{"formula": "Ce2CuS4", "space_group": "P2_1/m", "property": "plasma frequency and Fermi velocity", "method": {"name": "r²SCAN", "program": "The DFT code and BoltzTraP2 26.3.1", "known_error": "In our tests on 28 metals, its plasma frequencies missed the measured ones by 13% in the median and were mostly too high, most of all in the magnets Fe and FeSn, at 1.7 and 2.6 times the measured."}, "notes": ["BoltzTraP2 interpolated the bands from 3876 irreducible k-points. The sums over the Fermi surface are at 300 K, without spin–orbit coupling. The plasma frequency is Drude's, unscreened. All electrons are taken to have one mean free path λ, which isn't calculated. Correlations that make electrons heavier are left out.", "These are the figures of the magnetic order that is given, and can change much with that order.", "Where Ce's 4f states lie at the Fermi level, their correlation can make the real velocity and plasma frequency far lower.", "The remaining notes are on the crystal's structure and ground state.", "r²SCAN leaves the 4f electron of trivalent Ce at the Fermi level, which can make an insulator a metal. A partly filled 4f shell has several states in r²SCAN, and a calculation can end in one that is up to 0.1 eV per atom above the lowest.", "r²SCAN can give a metal moments that are too large, or that the real one lacks, and can choose the wrong order."], "caution": "Some of these results are doubtful; see the notes after them.", "values": {"plasma_frequency_eV": 2.38, "rms_fermi_velocity_1e5_m_per_s": 2.94, "resistivity_times_mean_free_path_1e-16_ohm_m2": 43.8, "lowest_plasma_frequency_eV": 0.17, "highest_plasma_frequency_eV": 4.1, "resistivity_times_mean_free_path_along_best_axis_1e-16_ohm_m2": 14.8, "resistivity_times_mean_free_path_along_worst_axis_1e-16_ohm_m2": null, "spin_polarisation_of_current_percent": 1}, "structure": {"cell": {"a": 6.702, "b": 5.796, "c": 8.057, "beta": 107.41}, "sites": [["Ce", "2e", 0.2525, 0.25, 0.0624], ["Ce", "2e", 0.2696, 0.25, 0.5681], ["Cu", "2e", 0.7559, 0.25, 0.1895], ["S", "2e", 0.5693, 0.25, 0.3841], ["S", "2e", 0.5761, 0.25, 0.9015], ["S", "4f", 0.0126, 0.5123, 0.2573]], "relaxed_in": "r²SCAN", "starting_structure": "a calculated one from the Alexandria database"}, "ground_state": {"method": "r²SCAN", "program": "dft", "energy_above_hull_meV_per_atom": 34, "magnetic_order": "ferrimagnetic", "kind_of_order_is_decided_in_this_method": false}, "notes_on_the_results": {"notes": ["The plasma frequency is 4.10 eV along b, 0.26 at 6° from a and 0.17 at 6° from the normal to the ab plane, with a root mean square of 2.38.", "The resistivity times λ is 14.8 × 10⁻¹⁶ Ω m² along b, 1400 at 15° from [10−1] and 2100 at 4° from [101], with a harmonic mean of 43.8. A product of over 999 isn't given as a value, since it is only rough, and the k-mesh's noise can make it far too low.", "The mean plasma frequency is 1.69 eV for the majority spin and 1.67 eV for the minority spin, which add in squares. In these sums the two spins have 0.19 and 0.34 states per eV and atom, with root-mean-square velocities of 3.48 and 2.59 × 10⁵ m/s. With one relaxation time, the current's spin polarisation is 1%, in favour of the majority spin.", "A plasma frequency under 0.2 eV may be mostly the k-mesh's noise.", "Its free electrons move almost only along one direction. Such a metal often opens a gap by a Peierls distortion, which needs a larger cell or less symmetry than the relaxation allows.", "The remaining notes are on the crystal's structure and ground state.", "Another structure of this formula, one built by analogy with a form of La₂CuS₄, in space group P2_1/c, lies 13 meV per atom below the crystal."]}, "run_times": {"this_property": ["r²SCAN single point with band energies, 43 runs (14 atoms, 288 k-points, spin-polarised): from 2.7 min (bands at 320 k-points) to 24 min (bands at 554 k-points) on 16 vCPUs, summing to 6.8 h.", "BoltzTraP2, band interpolation and Boltzmann transport, 4 runs (14 atoms): from 4 s (8 bands, 75 irreducible k-points) to 12 s (10 bands, 1,411 irreducible k-points) on 4 vCPUs, summing to 25 s.", "BoltzTraP2, band interpolation and Boltzmann transport (14 atoms, 10 bands, 3,876 irreducible k-points): 34 s on 32 vCPUs (AMD EPYC).", "Together these used 110 vCPU-hours."]}}